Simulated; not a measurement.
{"material": "amorphous SiO₂/largely crystalline HfO₂ with an oxide layer of 50% Be and 50% Sn", "family": "dipole layers between amorphous silica and largely crystalline hafnia", "design": {"dopant": "Sn", "codopant": "Be", "share": 50}, "added_cations_1e14_per_cm2": {"Be": 3.63, "Sn": 3.63}, "method": "Learned potentials made this structure. NEP89 quenched the two films, and PET-MAD relaxed them, and then, with every mass set to 25 u, melted the middle of the stack at 5000 K, held it at 3200 K for 4.5 ps, cooled it to 1400 K in 9 ps and then to 100 K, and relaxed it. r²SCAN at 500 eV (PAW, Γ point, dipole correction) then relaxed it for up to 12 steps, towards 0.12 eV/Å. Atoms tagged 0 stayed where the potentials put them, and those tagged 2 moved as one body. The undoped stacks' and crystalline oxides' values were calculated beforehand in the DFT code, with the same PAW files. A threshold shift is the vacuum step of a blank, which is the same stack with a layer of HfO₂, less this stack's.", "check_against_measurements": "This method missed its check: for six elements, differences between mean shifts were 0.32 V off, where 0.25 was allowed and predicting no change gives 0.44. That supports a large change's direction, and not its size. The other quantities are unchecked. No measured shift was compared for Be. No measured shift was compared for Sn.", "limits": "There is no silicon channel, gate metal or fixed charge, and the layer was put at the interface by hand. The potentials have no explicit long-range electrostatics. PET-MAD's energies favour large dipoles more than r²SCAN's do, so it probably exaggerates differences between layers. The slab's free faces can set its gap. The melt's height is fixed by an assumed volume for each oxide, which the added thickness mostly repeats.", "note": "This is one small glass. Its step scatters from glass to glass by 0.6 to 1.2 V, depending on the layer, so only the mean of many is a prediction. A state's shares are as the DFT code divides it among the atoms, and another division would give other shares.", "zero_of_the_shifts": "The blank only adds HfO₂ to HfO₂, which should shift nothing, yet its vacuum step lies 0.26 ± 0.05 V from that of the stack with no layer, for an unknown cause. So the zero of these shifts is unsure by about that much, and those from the blank were mostly more negative than the measured ones.", "threshold_shift_of_all_cells_V": {"mean": -0.002, "standard_error": 0.074, "cells": 120, "mean_from_the_stack_with_no_layer": 0.257}, "r2SCAN": {"vacuum_step_hafnia_less_silica_eV": -0.695, "slab_gap_eV": 2.934, "highest_filled_state_shares": {"O": 0.96, "Si": 0.0, "Hf": 0.04, "Be": 0.0, "Sn": 0.0}, "lowest_empty_state_shares": {"O": 0.58, "Si": 0.02, "Hf": 0.08, "Be": 0.01, "Sn": 0.32}, "threshold_shift_V": -0.733, "largest_force_left_eV_per_angstrom": 0.381, "dopants": {"Be": {"effective_coordination_number": 3.08, "oxygen_bond_angstrom": 1.563, "share_of_its_oxygens_on_Si": 0.64, "share_of_its_oxygens_on_Hf": 0.45}, "Sn": {"effective_coordination_number": 4.97, "oxygen_bond_angstrom": 2.028, "share_of_its_oxygens_on_Si": 0.39, "share_of_its_oxygens_on_Hf": 0.67}}, "Si_O_Si_bridges": 38, "oxygens_on_one_Si": 20, "O_O_bonds": 0}, "structure_from_the_learned_potentials": {"cell_angstrom": [10.5, 10.5, 28.0], "elements": "O Si Si Si O O O Si O O O Si Si O Si O Si Si Si O Si O O Si O O O Si Si O O O O O Si O O Si O O Si O O O O Si O O Si O O O O Si O Si O O O Si Si O O Si O O O O O O O O O O O O O O O Hf O O O Hf O O O Hf O O Hf O Hf O O O O Hf O O O Hf O O Hf O O Hf Hf Hf O O O Hf O Hf O O O O O Hf Hf Hf Hf O O O Hf Hf O O Hf O O O Hf Hf Hf O Hf O O O O O Be O O Be O O O O O Sn O O O Sn Sn Sn Be Be", "tags": "00111100000110111001000110100110001110100111110011010100111110001101111012212111111212121221211121122221122121122121221212122111122212221121222111111111111111111111", "positions_angstrom": [[3.377, 3.662, 5.754], [4.443, 4.417, 6.738], [6.24, 8.004, 9.645], [5.214, 2.56, 11.509], [3.036, 0.22, 13.678], [7.707, 7.533, 10.156], [4.053, 10.207, 8.203], [3.452, 9.07, 7.2], [10.32, 10.194, 5.568], [0.429, 7.787, 6.851], [9.6, 4.135, 7.065], [6.165, 3.583, 16.65], [3.965, 0.603, 9.61], [0.727, 4.237, 5.11], [9.638, 0.389, 18.046], [3.052, 1.917, 9.29], [0.411, 7.441, 11.06], [1.226, 7.245, 8.199], [0.24, 4.218, 8.184], [5.377, 1.42, 10.242], [5.361, 7.169, 6.682], [0.87, 9.965, 8.022], [9.397, 2.346, 5.077], [9.664, 9.614, 12.574], [0.51, 1.31, 9.988], [4.699, 8.564, 6.296], [7.277, 3.12, 8.768], [9.644, 3.925, 5.478], [10.428, 0.563, 8.698], [9.63, 6.549, 11.568], [9.143, 10.159, 9.158], [4.219, 6.012, 6.615], [7.773, 5.666, 7.71], [6.551, 6.678, 5.69], [0.522, 1.783, 11.535], [4.431, 3.695, 10.746], [9.683, 4.133, 9.382], [0.819, 9.331, 6.522], [3.382, 3.228, 14.978], [2.749, 7.837, 8.037], [1.814, 3.294, 5.957], [5.124, 7.591, 10.728], [10.119, 0.695, 12.5], [4.846, 8.668, 13.646], [8.812, 10.386, 16.644], [2.282, 5.235, 11.746], [6.019, 4.172, 6.345], [0.948, 5.666, 8.295], [7.973, 10.184, 10.259], [6.57, 9.626, 9.639], [9.992, 1.498, 7.444], [0.398, 8.765, 12.011], [1.41, 1.772, 5.546], [3.347, 3.489, 9.576], [2.364, 9.515, 6.072], [7.235, 5.285, 6.2], [5.306, 6.282, 14.536], [1.969, 1.829, 12.178], [0.437, 7.832, 9.508], [8.092, 4.483, 8.914], [8.055, 6.377, 11.21], [4.112, 3.984, 8.262], [5.928, 7.349, 8.21], [10.37, 1.303, 5.863], [7.666, 5.085, 10.372], [10.07, 3.038, 11.77], [1.483, 3.366, 7.555], [7.922, 1.243, 10.707], [3.426, 10.39, 10.93], [7.115, 6.383, 12.595], [1.279, 4.687, 12.859], [8.346, 4.826, 5.084], [10.068, 1.937, 17.684], [3.504, 5.067, 21.106], [0.002, 10.316, 21.103], [8.636, 7.713, 17.662], [7.002, 7.594, 20.916], [0.354, 9.917, 18.288], [6.938, 5.059, 16.892], [3.721, 7.311, 18.791], [5.889, 10.01, 16.229], [0.563, 7.826, 16.757], [1.343, 5.05, 15.673], [0.003, 3.593, 22.491], [5.739, 8.012, 17.848], [8.752, 2.3, 22.863], [6.974, 2.256, 17.057], [1.753, 0.93, 21.385], [9.369, 9.372, 14.156], [5.252, 7.552, 22.871], [3.504, 3.592, 22.488], [3.153, 9.12, 18.368], [5.255, 0.929, 21.385], [7.245, 7.545, 15.426], [1.762, 1.497, 19.313], [1.802, 6.722, 11.331], [3.502, 2.341, 20.902], [6.656, 0.437, 17.746], [5.186, 0.95, 19.001], [1.757, 4.74, 22.922], [3.503, 10.314, 21.1], [8.753, 6.185, 21.403], [1.752, 2.299, 22.856], [2.862, 1.048, 16.79], [8.332, 2.502, 12.499], [8.753, 9.996, 22.919], [0.004, 5.069, 21.11], [7.0, 6.543, 18.43], [0.002, 8.849, 22.498], [10.42, 6.811, 18.574], [9.335, 6.228, 14.917], [5.253, 2.298, 22.857], [10.496, 2.345, 20.904], [9.216, 8.032, 15.798], [5.254, 4.738, 22.921], [7.235, 5.631, 14.643], [10.494, 7.596, 20.916], [8.75, 7.553, 22.878], [0.873, 0.118, 15.424], [7.002, 2.342, 20.903], [4.706, 3.513, 17.369], [8.752, 0.932, 21.388], [0.492, 3.167, 18.906], [5.255, 6.181, 21.399], [7.004, 3.592, 22.491], [3.776, 6.486, 16.894], [5.261, 6.042, 19.327], [8.392, 0.448, 19.067], [5.215, 8.122, 15.844], [3.503, 8.848, 22.494], [7.005, 5.068, 21.108], [1.754, 9.995, 22.916], [1.88, 9.506, 16.964], [5.252, 9.994, 22.917], [1.75, 7.553, 22.87], [8.755, 4.74, 22.923], [3.024, 4.696, 16.489], [3.491, 1.97, 18.494], [7.003, 8.847, 22.497], [2.31, 3.677, 18.094], [1.753, 6.182, 21.399], [7.004, 10.314, 21.103], [3.501, 7.592, 20.914], [8.68, 6.083, 19.397], [6.715, 3.109, 11.555], [0.325, 2.541, 14.738], [6.952, 2.224, 9.929], [3.739, 5.495, 12.414], [3.277, 8.887, 15.574], [4.758, 3.083, 14.234], [6.004, 3.721, 15.0], [1.86, 6.541, 19.206], [8.57, 4.164, 13.748], [7.998, 1.426, 14.098], [2.154, 4.328, 10.332], [9.58, 0.882, 15.044], [4.746, 2.211, 12.976], [8.35, 9.442, 11.68], [10.453, 4.898, 18.146], [0.004, 4.601, 14.316], [2.205, 1.596, 14.876], [5.019, 6.986, 12.607], [3.628, 9.427, 14.182], [2.944, 0.619, 12.178]]}, "structure_after_r2SCAN": {"cell_angstrom": [10.5, 10.5, 28.0], "elements": "O Si Si Si O O O Si O O O Si Si O Si O Si Si Si O Si O O Si O O O Si Si O O O O O Si O O Si O O Si O O O O Si O O Si O O O O Si O Si O O O Si Si O O Si O O O O O O O O O O O O O O O Hf O O O Hf O O O Hf O O Hf O Hf O O O O Hf O O O Hf O O Hf O O Hf Hf Hf O O O Hf O Hf O O O O O Hf Hf Hf Hf O O O Hf Hf O O Hf O O O Hf Hf Hf O Hf O O O O O Be O O Be O O O O O Sn O O O Sn Sn Sn Be Be", "tags": "00111100000110111001000110100110001110100111110011010100111110001101111012212111111212121221211121122221122121122121221212122111122212221121222111111111111111111111", "positions_angstrom": [[3.377, 3.662, 5.754], [4.443, 4.417, 6.738], [6.262, 7.898, 9.671], [5.334, 2.515, 11.411], [3.272, -0.086, 13.647], [7.721, 7.39, 10.155], [4.053, 10.207, 8.203], [3.452, 9.07, 7.2], [10.32, 10.194, 5.568], [0.429, 7.787, 6.851], [9.6, 4.135, 7.065], [6.2, 3.02, 16.513], [4.03, 0.594, 9.586], [0.727, 4.237, 5.11], [9.636, -0.268, 17.885], [3.1, 1.901, 9.323], [0.406, 7.306, 11.023], [1.226, 7.245, 8.199], [0.24, 4.218, 8.184], [5.488, 1.452, 10.058], [5.361, 7.169, 6.682], [0.87, 9.965, 8.022], [9.397, 2.346, 5.077], [9.631, 9.408, 12.593], [0.575, 1.197, 10.021], [4.699, 8.564, 6.296], [7.345, 3.014, 8.615], [9.644, 3.925, 5.478], [10.428, 0.563, 8.698], [9.654, 6.348, 11.458], [9.134, 10.145, 9.123], [4.219, 6.012, 6.615], [7.773, 5.666, 7.71], [6.551, 6.678, 5.69], [0.562, 1.566, 11.603], [4.605, 3.707, 10.664], [9.689, 4.082, 9.379], [0.819, 9.331, 6.522], [3.379, 2.799, 14.848], [2.749, 7.837, 8.037], [1.814, 3.294, 5.957], [5.151, 7.409, 10.72], [10.096, 0.485, 12.477], [5.041, 8.313, 13.604], [8.753, 9.789, 16.52], [2.254, 5.127, 11.748], [6.019, 4.172, 6.345], [0.948, 5.666, 8.295], [7.985, 10.097, 10.246], [6.584, 9.52, 9.655], [9.992, 1.498, 7.444], [0.37, 8.588, 12.005], [1.41, 1.772, 5.546], [3.419, 3.464, 9.593], [2.364, 9.515, 6.072], [7.235, 5.285, 6.2], [5.364, 5.831, 14.412], [1.965, 1.542, 12.37], [0.431, 7.811, 9.502], [8.106, 4.404, 8.85], [8.07, 6.183, 11.16], [4.112, 3.984, 8.262], [5.928, 7.349, 8.21], [10.37, 1.303, 5.863], [7.592, 4.923, 10.303], [10.104, 2.822, 11.826], [1.483, 3.366, 7.555], [7.874, 1.182, 10.633], [3.622, 10.386, 10.931], [7.194, 6.128, 12.561], [1.23, 4.578, 12.823], [8.346, 4.826, 5.084], [10.038, 1.276, 17.361], [3.53, 4.292, 20.809], [0.029, 9.541, 20.806], [8.727, 7.268, 17.626], [7.029, 6.819, 20.619], [0.386, 9.322, 18.071], [6.972, 4.5, 16.743], [3.76, 6.784, 18.565], [5.822, 9.534, 16.038], [0.56, 7.317, 16.511], [1.45, 4.72, 15.614], [0.03, 2.818, 22.195], [5.758, 7.634, 17.802], [8.778, 1.524, 22.566], [7.002, 1.677, 16.917], [1.779, 0.154, 21.088], [9.279, 9.021, 14.1], [5.279, 6.776, 22.574], [3.53, 2.816, 22.191], [3.11, 8.551, 18.103], [5.281, 0.153, 21.089], [7.234, 7.031, 15.521], [1.759, 0.851, 19.022], [1.809, 6.599, 11.264], [3.528, 1.565, 20.605], [6.644, -0.183, 17.57], [5.17, 0.288, 18.8], [1.783, 3.964, 22.625], [3.529, 9.538, 20.803], [8.779, 5.41, 21.106], [1.779, 1.524, 22.559], [2.87, 0.515, 16.569], [8.367, 2.193, 12.541], [8.78, 9.221, 22.622], [0.03, 4.294, 20.813], [7.049, 6.114, 18.314], [0.028, 8.073, 22.201], [10.472, 6.139, 18.273], [9.332, 5.863, 14.838], [5.28, 1.523, 22.561], [10.522, 1.569, 20.608], [9.183, 7.68, 15.709], [5.28, 3.963, 22.624], [7.266, 5.164, 14.635], [10.52, 6.82, 20.62], [8.777, 6.778, 22.581], [0.825, -0.289, 15.201], [7.028, 1.567, 20.606], [4.742, 2.94, 17.248], [8.779, 0.157, 21.091], [0.499, 2.534, 18.651], [5.282, 5.405, 21.102], [7.031, 2.816, 22.194], [3.917, 5.99, 16.683], [5.287, 5.435, 19.036], [8.446, -0.133, 18.932], [5.197, 7.614, 15.731], [3.53, 8.072, 22.198], [7.032, 4.292, 20.811], [1.781, 9.219, 22.62], [1.892, 8.991, 16.678], [5.278, 9.219, 22.62], [1.777, 6.777, 22.573], [8.781, 3.965, 22.626], [3.096, 4.195, 16.387], [3.52, 1.389, 18.3], [7.03, 8.071, 22.2], [2.305, 3.078, 17.915], [1.78, 5.406, 21.103], [7.03, 9.539, 20.806], [3.527, 6.817, 20.617], [8.724, 5.385, 19.101], [6.716, 3.061, 11.942], [0.365, 2.256, 14.778], [6.989, 1.97, 9.592], [3.704, 5.328, 12.407], [3.254, 8.346, 15.312], [4.726, 2.646, 14.079], [5.98, 3.183, 14.874], [1.912, 5.848, 18.876], [8.636, 3.762, 13.851], [8.052, 1.076, 14.126], [2.192, 4.198, 10.358], [9.579, 0.683, 15.222], [4.566, 1.894, 12.68], [8.331, 9.353, 11.648], [10.42, 4.202, 17.819], [0.054, 4.295, 14.32], [2.174, 1.187, 14.706], [5.13, 6.661, 12.543], [3.789, 9.073, 14.063], [3.338, 0.647, 12.25]]}, "run_times": ["melt and quench of 2 cells with the learned potential PET-MAD, 64 runs (164 atoms): 2,167 to 7,486 s each on 4 vCPUs (AMD EPYC, Intel Xeon).", "r²SCAN relaxation, 128 runs (164 atoms): 135 to 988 s each on 16 vCPUs (AMD EPYC, Intel Xeon).", "HSE06 single point, 4 runs (164 atoms): 730 to 1,393 s each on 16 vCPUs (AMD EPYC, Intel Xeon)."]}